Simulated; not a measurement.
{"formula": "MgAl2O4", "space_group": "Fd-3m", "property": "point defect", "of": {"defect": "interstitial H"}, "method": {"name": "HSE06 supercell at one k-point, with the atoms relaxed from where r²SCAN left them after a search in PBEsol, and corrected for its size, with r²SCAN's changes of energy in a larger supercell of 182 atoms", "program": "VASP 6.6.1, with our DFT code for the band gap and the permittivities, and pydefect 0.10.1 for the correction", "known_error": "Hydrogen's levels were 0.09 eV from measured ones on average in eight semiconductors, though in wide gaps it came out deep where a shallow state is also seen; those tests had no larger supercell and no relaxation in the hybrid."}, "notes": ["Charges from +1 to −1 were calculated, in a supercell of 84 atoms whose images lie 9.9 Å apart. There, at one mean-value k-point, away from Γ, VASP relaxed twelve defect structures with PBEsol, and then, with r²SCAN, the best at each charge that the defect held. A relaxation stops, often at its first step in the second functional, once it is predicted to gain under 4 meV more in the first or 8 meV in the second, and that gain is counted. One that runs out of steps may have up to 50 meV left. The size correction (after Kumagai and Oba) uses a static permittivity of 7.9.", "Only its likeliest places were calculated, so a lower one may have been missed. Only the nearest neighbours are listed, so longer bonds may be left out.", "The remaining notes are on the crystal's structure and ground state.", "The gap in r²SCAN is typically 20 to 30% too narrow, by our tests."], "caution": "Some of these results are doubtful; see the notes after them.", "values": {"host_band_gap_eV": 7.18, "stable_charges": [1, -1], "transition_levels": [{"charges": "+1/-1", "above_valence_band_eV": 5.09, "below_conduction_band_eV": 2.09}]}, "structure": {"origin_choice": 2, "cell": {"a": 8.085}, "sites": [["Mg", "8a", 0.125, 0.125, 0.125], ["Al", "16d", 0.5, 0.5, 0.5], ["O", "32e", 0.2636, 0.2636, 0.2636]], "relaxed_in": "r²SCAN", "starting_structure": "a measured one from the Crystallography Open Database"}, "ground_state": {"method": "r²SCAN", "program": "our DFT code", "energy_above_hull_meV_per_atom": 0, "magnetic_order": "none"}, "notes_on_the_results": {"notes": ["VASP then relaxed the perfect cell and three of the defect's structures in HSE06, on the same lattice. The perfect cell's atoms hardly moved. The valence-band top is the perfect cell's highest level, moved by r²SCAN's step from its k-point to the true top, and the gap of 7.2 eV is HSE06's by our DFT code.", "With r²SCAN, VASP also relaxed the states that are stable or nearly so in a larger supercell, of 182 atoms whose images lie 12.8 Å apart, and corrected them likewise. That changed their energies by 0.00 eV at +1, 0.00 eV at 0 and +0.01 eV at −1. HSE06 wasn't run in that cell, and its energies at those charges are given the same changes.", "As the Fermi level rises through the gap, the defect's charge goes from +1 to −1. (+1/−1) lies 5.09 eV above the valence-band top and 2.09 eV below the conduction-band bottom. It takes more than one electron at once (negative U), and there the charge 0 lies 0.47 eV higher.", "Counting from the valence-band top, the study from r²SCAN's energies, in the same gap, has (+1/−1) at 5.07 eV.", "At a charge of +1, it has 1 O at 0.99 Å. At a charge of −1, it has 2 Mg at 1.64 Å.", "The defect's own relaxation in HSE06 gained 0.00 eV at +1, 0.00 eV at 0 and 0.00 eV at −1.", "From H₂ gas at 1000 K and 1 bar, whatever else that would form, H⁺ costs −1.41 eV with the Fermi level at the valence-band top.", "The following capture's numbers are only for information, and aren't settled, since one of its two states isn't counted as stable. At a charge of −1 the defect can capture a hole from the valence-band top, which frees 4.62 eV. The atoms then move, by 1.8 amu^½ Å in mass-weighted distance, and give 1.72 eV to phonons, so the emission peaks at 2.90 eV. Of that relaxation, 0.47 eV is the correction for the cell's size, mostly for the ions' polarisation beyond it. The motion and its forces are only those within the cell. By the forces that set off that motion, the phonons' mean energy is 78 meV, and so the Huang–Rhys factor is 22. That makes the band 0.86 eV wide at half its height in the cold, and 0.91 eV at 300 K. The two states' parabolas cross 1.2 eV up, which is the classical barrier to capture without light. Any error in HSE06's gap passes into these energies. This capture is at the level (0/−1), 4.62 eV above the valence-band top and 2.56 eV below the conduction-band bottom. That isn't among the levels above, since the state at a charge of 0 misses being stable by 0.47 eV where it comes nearest. In that state, with one unpaired electron and 57% of the atoms' spin on one H, it has 2 Mg at 1.82 Å and 6 O at 2.14 to 2.19 Å.", "HSE06 often makes so wide a gap too narrow, by a few tenths of an eV or, in the widest, by over 2 eV, so levels may lie further from one edge or both than is given, and one just inside the true gap may be missed."]}, "run_times": {"this_property": ["Our DFT code, r²SCAN single point (14 atoms, 4×4×4 k-mesh): 5 s on 4 vCPUs (AMD EPYC).", "Our DFT code, HSE06 single point with band energies (14 atoms, 4×4×4 k-mesh, bands at 1 k-point): 14 s on 16 vCPUs (AMD EPYC).", "Our DFT code, r²SCAN single point with band energies (14 atoms, 5×5×5 k-mesh, bands at 4 k-points): 4 s on 4 vCPUs (AMD EPYC).", "Our DFT code, r²SCAN DFPT Γ-point phonons, permittivity and Born charges with their ground state (14 atoms, 4×4×4 k-mesh, 4×4×4 k-mesh for the density and further k-points of its own for the field's response): 30 s on 4 vCPUs (AMD EPYC).", "pydefect, finite-size charge corrections, 17 runs: 2 to 4 s each on 4 vCPUs (AMD EPYC), summing to 49 s.", "Its runs, timed or not, include those on the perfect crystal, and the semilocal search for the defect's structures."]}}